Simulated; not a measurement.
{"formula": "SrCu4Ga6", "space_group": "P-6m2", "property": "electric field gradients and quadrupole couplings", "method": {"name": "r²SCAN", "program": "dft", "known_error": "In our tests on 74 crystals, 83 quadrupole couplings of various elements lay typically 10% from the measured ones, and within 25% four times in five, though small ones can be far off."}, "notes": ["The gradients are for atoms at rest. Vzz is the tensor's principal value of largest size. A coupling is the size of eQVzz/h, for the isotope's tabulated quadrupole moment Q (Stone, IAEA, INDC(NDS)-0833, 2021). A site's number counts its element's sites in the structure's order."], "caution": "Some of these results are doubtful; see the notes after them.", "structure": {"cell": {"a": 7.098, "c": 4.08}, "sites": [["Sr", "1a", 0, 0, 0], ["Cu", "1c", "1/3", "2/3", 0], ["Cu", "3k", 0.7878, 0.2122, 0.5], ["Ga", "3j", 0.5362, 0.4638, 0], ["Ga", "3k", 0.2018, 0.7982, 0.5]], "relaxed_in": "r²SCAN", "starting_structure": "a calculated one from the Alexandria database"}, "values": {"sites": {"Sr": {"Vzz_1e21_V_per_m2": -2.58, "asymmetry": 0.0, "isotope": "87Sr", "quadrupole_coupling_size_MHz": 19.1, "highest_NQR_line_MHz": 3.18}, "Cu1": {"Vzz_1e21_V_per_m2": -0.52, "asymmetry": 0.0, "Vzz_axis": "along c", "isotope": "63Cu", "quadrupole_coupling_size_MHz": 2.77, "highest_NQR_line_MHz": 1.38}, "Cu2": {"Vzz_1e21_V_per_m2": -1.07, "asymmetry": 0.91, "Vzz_axis": "at right angles to c", "isotope": "63Cu", "quadrupole_coupling_size_MHz": 5.68, "highest_NQR_line_MHz": 3.21}, "Ga1": {"Vzz_1e21_V_per_m2": -2.14, "asymmetry": 0.35, "isotope": "69Ga", "quadrupole_coupling_size_MHz": 8.84, "highest_NQR_line_MHz": 4.51}, "Ga2": {"Vzz_1e21_V_per_m2": -2.46, "asymmetry": 0.42, "isotope": "69Ga", "quadrupole_coupling_size_MHz": 10.2, "highest_NQR_line_MHz": 5.22}}}, "ground_state": {"method": "r²SCAN", "program": "dft", "energy_above_hull_meV_per_atom": 58, "magnetic_order": "none"}, "notes_on_the_results": {"notes": ["By Löwdin's projections, Cu1's d orbitals hold 9.67 electrons, and dxy + dx²−y² − (dxz + dyz)/2 − dz² is +0.01, with z along the axis of Vzz; Cu2's d orbitals hold 9.71 electrons, and dxy + dx²−y² − (dxz + dyz)/2 − dz² is −0.03, with z along the axis of Vzz. These counts move charge from anions to cations, so they compare only between sites with like neighbours, and to about 0.03 electron. A positive imbalance makes Vzz more positive, but uneven p orbitals, which aren't counted, often outweigh it.", "At Sr, Ga1 and Ga2, a coarser mesh of k-points may change the gradient by up to a quarter, or by 0.04 × 10²¹ V/m² where it is small.", "Where the asymmetry is near 1, Vzz's sign and axis say little."]}, "run_times": {"this_property": ["r²SCAN single point with electric field gradients, 2 runs (11 atoms): 42 s (588 k-points) and 69 s (1,296 k-points) on 4 vCPUs (AMD EPYC).", "r²SCAN single point (11 atoms, 588 k-points): 51 s on 4 vCPUs (AMD EPYC).", "Together these used 11 vCPU-minutes."]}}